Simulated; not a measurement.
{"material": "amorphous SiO₂/largely crystalline HfO₂ with an oxide layer of 75% Zr and 25% Y", "family": "dipole layers between amorphous silica and largely crystalline hafnia", "design": {"dopant": "Y", "codopant": "Zr", "share": 75}, "added_cations_1e14_per_cm2": {"Y": 1.81, "Zr": 5.44}, "method": "Learned potentials made this structure. NEP89 quenched the two films, and PET-MAD relaxed them, and then, with every mass set to 25 u, melted the middle of the stack at 5000 K, held it at 3200 K for 4.5 ps, cooled it to 1400 K in 9 ps and then to 100 K, and relaxed it. r²SCAN at 500 eV (PAW, Γ point, dipole correction) then relaxed it for up to 12 steps, towards 0.12 eV/Å. Atoms tagged 0 stayed where the potentials put them, and those tagged 2 moved as one body. The undoped stacks' and crystalline oxides' values were calculated beforehand in the DFT code, with the same PAW files. A threshold shift is the vacuum step of a blank, which is the same stack with a layer of HfO₂, less this stack's.", "check_against_measurements": "This method missed its check: for six elements, differences between mean shifts were 0.32 V off, where 0.25 was allowed and predicting no change gives 0.44. That supports a large change's direction, and not its size. The other quantities are unchecked. Measured with Y alone, in other stacks: −0.14 V for 0.1 nm of its oxide, and −0.22 V for 0.7 nm (Zheng et al., IEEE Transactions on Electron Devices, 2022). No measured shift was compared for Zr.", "limits": "There is no silicon channel, gate metal or fixed charge, and the layer was put at the interface by hand. The potentials have no explicit long-range electrostatics. PET-MAD's energies favour large dipoles more than r²SCAN's do, so it probably exaggerates differences between layers. The slab's free faces can set its gap. The melt's height is fixed by an assumed volume for each oxide, which the added thickness mostly repeats.", "note": "This is one small glass. Its step scatters from glass to glass by 0.6 to 1.2 V, depending on the layer, so only the mean of many is a prediction. A state's shares are as the DFT code divides it among the atoms, and another division would give other shares.", "zero_of_the_shifts": "The blank only adds HfO₂ to HfO₂, which should shift nothing, yet its vacuum step lies 0.26 ± 0.05 V from that of the stack with no layer, for an unknown cause. So the zero of these shifts is unsure by about that much, and those from the blank were mostly more negative than the measured ones. This layer's mean shift is negative from the blank and positive from the stack with no layer, so the calculation doesn't show which way it moves a threshold.", "threshold_shift_of_all_cells_V": {"mean": -0.12, "standard_error": 0.061, "cells": 127, "mean_from_the_stack_with_no_layer": 0.141}, "r2SCAN": {"vacuum_step_hafnia_less_silica_eV": -0.808, "slab_gap_eV": 4.476, "highest_filled_state_shares": {"O": 0.95, "Si": 0.0, "Hf": 0.02, "Y": 0.0, "Zr": 0.03}, "lowest_empty_state_shares": {"O": 0.39, "Si": 0.0, "Hf": 0.59, "Y": 0.0, "Zr": 0.01}, "threshold_shift_V": -0.8, "largest_force_left_eV_per_angstrom": 0.05, "dopants": {"Y": {"effective_coordination_number": 4.99, "oxygen_bond_angstrom": 2.248, "share_of_its_oxygens_on_Si": 0.55, "share_of_its_oxygens_on_Hf": 0.55}, "Zr": {"effective_coordination_number": 4.72, "oxygen_bond_angstrom": 2.045, "share_of_its_oxygens_on_Si": 0.42, "share_of_its_oxygens_on_Hf": 0.46}}, "Si_O_Si_bridges": 41, "oxygens_on_one_Si": 14, "O_O_bonds": 0}, "structure_from_the_learned_potentials": {"cell_angstrom": [10.5, 10.5, 29.0], "elements": "O O O Si O Si O Si O O O Si Si O Si O Si O O Si O O O Si Si O O O Si Si O Si O Si O Si O Si O Si O O Si O Si O O O O Si O O O O O O O O O O Si O Si O Si O O O O O Si O Hf Hf O Hf O O O O O O Hf O Hf Hf O Hf O Hf O O O O O Hf Hf Hf O O Hf O Hf O O O O Hf Hf O O O Hf O O O Hf O O Hf O O O Hf O O O O O O Hf O Hf O O O Hf O O Hf O O Hf O O O O O O Y O O Y O O O O Zr Zr Zr O Zr O Zr Zr O O", "tags": "11101001101000111110100100000011100101010110010010110101001111001000111022211212212212111122111211121212112121212212112221222121211121221212122111111111111111111111111", "positions_angstrom": [[2.537, 5.506, 9.938], [6.538, 1.907, 15.362], [4.652, 0.17, 9.915], [3.048, 6.274, 8.546], [5.839, 5.839, 9.988], [3.704, 4.766, 6.081], [3.866, 1.414, 7.591], [3.844, 5.95, 15.607], [0.2, 7.807, 12.165], [5.513, 8.206, 5.466], [6.434, 3.307, 11.077], [8.765, 9.824, 6.399], [5.03, 0.634, 8.408], [2.208, 0.648, 5.642], [3.473, 10.027, 10.902], [6.197, 9.059, 12.672], [5.701, 7.262, 9.149], [8.501, 8.789, 11.667], [9.042, 1.874, 9.776], [8.962, 6.721, 6.59], [5.308, 1.71, 12.67], [8.94, 5.704, 7.87], [10.147, 10.12, 5.554], [2.245, 4.328, 11.058], [7.987, 1.631, 8.385], [7.657, 6.452, 5.619], [0.04, 3.918, 9.027], [5.44, 9.821, 7.516], [5.764, 9.775, 5.909], [8.961, 4.293, 8.666], [3.611, 8.729, 11.819], [6.979, 9.392, 11.324], [3.575, 3.377, 11.263], [3.611, 1.467, 5.991], [2.461, 5.691, 5.478], [6.87, 4.866, 10.831], [8.666, 0.412, 7.588], [6.816, 1.988, 12.001], [1.766, 6.825, 7.724], [1.044, 10.271, 9.2], [6.324, 6.992, 7.663], [8.245, 4.668, 10.023], [3.732, 2.17, 12.33], [6.371, 1.542, 8.458], [6.106, 6.777, 6.058], [10.44, 10.318, 12.94], [8.414, 3.063, 7.736], [5.112, 5.533, 5.655], [2.359, 9.637, 9.817], [1.471, 6.856, 6.116], [6.42, 8.476, 10.036], [10.382, 9.77, 10.237], [4.819, 0.511, 5.314], [3.311, 2.53, 13.861], [8.879, 8.308, 6.995], [1.039, 1.382, 9.197], [3.632, 4.993, 7.701], [3.628, 3.132, 5.668], [2.014, 5.133, 12.435], [1.025, 3.194, 11.042], [10.094, 9.266, 11.751], [7.339, 5.699, 12.12], [1.202, 9.896, 6.061], [1.726, 8.403, 5.581], [0.256, 0.786, 14.252], [1.096, 9.805, 7.665], [4.09, 7.516, 8.744], [7.354, 10.024, 5.582], [7.901, 2.391, 13.11], [3.014, 0.813, 11.811], [0.108, 2.526, 9.84], [10.402, 6.494, 5.848], [3.788, 9.41, 23.252], [9.045, 9.406, 23.264], [4.934, 0.657, 23.686], [2.562, 9.442, 19.495], [1.6, 4.169, 19.962], [0.008, 2.405, 21.867], [3.775, 7.822, 19.728], [5.26, 5.909, 21.867], [4.931, 4.16, 23.681], [3.719, 7.244, 16.639], [3.784, 5.907, 23.251], [7.79, 2.406, 21.681], [5.177, 0.734, 18.398], [1.126, 0.657, 22.149], [4.134, 2.96, 18.844], [7.98, 6.553, 16.27], [9.396, 8.005, 16.569], [8.006, 5.823, 19.562], [0.011, 9.407, 21.869], [7.786, 5.909, 21.68], [1.286, 0.571, 20.019], [9.262, 5.8, 17.831], [4.091, 1.311, 16.756], [1.12, 7.656, 22.145], [5.469, 4.182, 18.042], [2.457, 2.271, 19.583], [4.356, 5.673, 18.802], [2.494, 0.662, 23.625], [2.705, 9.286, 16.043], [10.188, 7.652, 23.679], [2.592, 6.055, 19.582], [4.93, 7.658, 23.682], [6.509, 2.347, 18.037], [6.638, 0.733, 20.077], [7.749, 0.658, 23.642], [5.195, 7.677, 18.225], [3.785, 2.407, 23.254], [1.291, 9.24, 17.726], [2.533, 5.904, 21.662], [1.414, 0.272, 15.322], [1.122, 4.155, 22.147], [2.539, 9.418, 21.664], [3.788, 0.595, 19.792], [5.266, 9.41, 21.872], [8.012, 2.343, 19.371], [0.067, 3.929, 15.919], [2.491, 4.159, 23.62], [9.042, 2.403, 23.264], [0.006, 5.904, 21.864], [6.571, 7.581, 20.002], [7.745, 7.658, 23.637], [6.376, 4.158, 22.163], [10.187, 4.154, 23.682], [1.31, 5.914, 18.003], [2.538, 2.405, 21.663], [1.96, 8.132, 14.746], [2.491, 7.659, 23.614], [8.996, 0.42, 19.035], [7.788, 9.412, 19.612], [2.452, 5.337, 15.098], [9.04, 5.904, 23.263], [6.753, 5.982, 17.939], [7.744, 4.157, 23.637], [7.794, 9.415, 21.681], [0.033, 7.521, 18.088], [10.192, 0.654, 23.684], [1.276, 7.702, 19.972], [6.38, 0.659, 22.166], [6.364, 9.508, 18.225], [5.265, 2.408, 21.873], [6.375, 7.658, 22.164], [9.222, 4.054, 19.642], [10.074, 5.361, 13.595], [3.916, 9.457, 17.837], [0.515, 2.28, 13.714], [1.248, 2.361, 17.97], [9.074, 7.788, 19.459], [10.418, 0.742, 17.343], [4.464, 6.684, 14.201], [9.478, 0.952, 15.284], [2.399, 7.284, 12.905], [6.304, 7.77, 16.288], [7.114, 0.536, 11.205], [4.79, 4.786, 16.225], [7.865, 4.678, 15.52], [5.753, 8.204, 14.407], [1.086, 4.144, 14.227], [8.905, 6.67, 12.846], [9.066, 2.58, 17.532], [0.063, 4.075, 17.952], [7.806, 7.38, 14.304], [8.295, 2.794, 15.134], [4.715, 1.392, 14.961], [6.668, 4.204, 19.919], [4.487, 9.802, 14.915]]}, "structure_after_r2SCAN": {"cell_angstrom": [10.5, 10.5, 29.0], "elements": "O O O Si O Si O Si O O O Si Si O Si O Si O O Si O O O Si Si O O O Si Si O Si O Si O Si O Si O Si O O Si O Si O O O O Si O O O O O O O O O O Si O Si O Si O O O O O Si O Hf Hf O Hf O O O O O O Hf O Hf Hf O Hf O Hf O O O O O Hf Hf Hf O O Hf O Hf O O O O Hf Hf O O O Hf O O O Hf O O Hf O O O Hf O O O O O O Hf O Hf O O O Hf O O Hf O O Hf O O O O O O Y O O Y O O O O Zr Zr Zr O Zr O Zr Zr O O", "tags": "11101001101000111110100100000011100101010110010010110101001111001000111022211212212212111122111211121212112121212212112221222121211121221212122111111111111111111111111", "positions_angstrom": [[2.49, 5.55, 9.944], [6.209, 1.746, 15.231], [4.551, 0.115, 9.867], [3.048, 6.274, 8.546], [5.77, 5.778, 9.871], [3.704, 4.766, 6.081], [3.866, 1.414, 7.591], [3.386, 5.855, 15.434], [-0.027, 7.752, 11.952], [5.513, 8.206, 5.466], [6.326, 3.249, 10.9], [8.765, 9.824, 6.399], [5.03, 0.634, 8.408], [2.208, 0.648, 5.642], [3.389, 9.974, 10.878], [6.028, 9.24, 12.637], [5.674, 7.24, 9.128], [8.303, 8.781, 11.595], [9.018, 1.877, 9.77], [8.962, 6.721, 6.59], [5.153, 1.68, 12.507], [8.94, 5.704, 7.87], [10.147, 10.12, 5.554], [2.149, 4.327, 11.021], [7.987, 1.631, 8.385], [7.657, 6.452, 5.619], [0.04, 3.918, 9.027], [5.44, 9.821, 7.516], [5.764, 9.775, 5.909], [8.961, 4.293, 8.666], [3.588, 8.688, 11.816], [6.816, 9.44, 11.28], [3.482, 3.383, 11.159], [3.611, 1.467, 5.991], [2.461, 5.691, 5.478], [6.77, 4.802, 10.73], [8.666, 0.412, 7.588], [6.663, 1.975, 11.893], [1.766, 6.825, 7.724], [0.96, 10.233, 9.196], [6.324, 6.992, 7.663], [8.213, 4.665, 10.015], [3.59, 2.154, 12.207], [6.371, 1.542, 8.458], [6.106, 6.777, 6.058], [10.224, 10.275, 12.772], [8.414, 3.063, 7.736], [5.112, 5.533, 5.655], [2.2, 9.519, 9.895], [1.471, 6.856, 6.116], [6.313, 8.46, 10.024], [10.189, 9.733, 10.085], [4.819, 0.511, 5.314], [3.13, 2.485, 13.716], [8.879, 8.308, 6.995], [1.01, 1.346, 9.21], [3.632, 4.993, 7.701], [3.628, 3.132, 5.668], [1.818, 5.096, 12.387], [0.953, 3.162, 11.044], [9.893, 9.224, 11.597], [7.094, 5.641, 12.047], [1.202, 9.896, 6.061], [1.726, 8.403, 5.581], [-0.041, 0.747, 14.092], [1.096, 9.805, 7.665], [4.09, 7.516, 8.744], [7.354, 10.024, 5.582], [7.7, 2.406, 13.021], [2.879, 0.783, 11.708], [0.078, 2.503, 9.828], [10.402, 6.494, 5.848], [3.146, 9.302, 23.021], [8.403, 9.297, 23.033], [4.293, 0.548, 23.455], [1.964, 9.336, 19.276], [0.968, 4.058, 19.719], [-0.633, 2.296, 21.637], [3.163, 7.705, 19.496], [4.618, 5.8, 21.636], [4.289, 4.051, 23.45], [3.186, 7.138, 16.464], [3.142, 5.798, 23.021], [7.149, 2.297, 21.45], [4.598, 0.628, 18.214], [0.484, 0.548, 21.919], [3.533, 2.846, 18.619], [7.418, 6.493, 16.074], [8.806, 7.975, 16.419], [7.422, 5.719, 19.352], [-0.63, 9.298, 21.638], [7.144, 5.8, 21.45], [0.659, 0.461, 19.757], [8.697, 5.705, 17.625], [3.657, 1.232, 16.528], [0.479, 7.547, 21.915], [4.892, 4.075, 17.866], [1.856, 2.168, 19.358], [3.761, 5.55, 18.606], [1.853, 0.553, 23.394], [2.237, 9.141, 15.834], [9.546, 7.543, 23.448], [1.994, 5.941, 19.355], [4.288, 7.549, 23.452], [5.94, 2.249, 17.851], [6.035, 0.615, 19.856], [7.107, 0.549, 23.412], [4.625, 7.576, 18.028], [3.143, 2.298, 23.023], [0.743, 9.098, 17.5], [1.892, 5.795, 21.432], [1.059, 0.175, 15.172], [0.48, 4.046, 21.916], [1.898, 9.309, 21.434], [3.171, 0.497, 19.583], [4.624, 9.301, 21.642], [7.43, 2.219, 19.156], [-0.512, 3.8, 15.683], [1.849, 4.05, 23.39], [8.401, 2.294, 23.033], [-0.636, 5.796, 21.633], [5.955, 7.491, 19.789], [7.104, 7.549, 23.407], [5.734, 4.049, 21.932], [9.546, 4.045, 23.451], [0.733, 5.808, 17.768], [1.896, 2.296, 21.432], [1.519, 8.019, 14.486], [1.85, 7.55, 23.384], [8.398, 0.317, 18.821], [7.201, 9.3, 19.392], [1.984, 5.169, 15.085], [8.398, 5.795, 23.032], [6.18, 5.92, 17.746], [7.103, 4.048, 23.406], [7.153, 9.306, 21.451], [-0.545, 7.41, 17.898], [9.55, 0.546, 23.454], [0.661, 7.588, 19.749], [5.738, 0.55, 21.936], [5.8, 9.397, 17.994], [4.623, 2.299, 21.643], [5.733, 7.55, 21.933], [8.62, 3.938, 19.406], [9.762, 5.386, 13.441], [3.36, 9.376, 17.654], [0.326, 2.202, 13.542], [0.677, 2.258, 17.73], [8.471, 7.674, 19.267], [9.893, 0.588, 17.171], [3.98, 6.581, 14.021], [9.151, 0.905, 15.068], [2.106, 7.267, 12.656], [5.732, 7.678, 16.032], [7.021, 0.557, 11.071], [4.374, 4.724, 16.031], [7.361, 4.63, 15.337], [5.298, 8.127, 14.145], [0.677, 4.1, 14.078], [8.604, 6.704, 12.729], [8.503, 2.458, 17.301], [-0.505, 3.973, 17.737], [7.365, 7.309, 14.13], [7.92, 2.757, 15.083], [4.404, 1.24, 14.789], [6.063, 4.116, 19.705], [4.031, 9.656, 14.747]]}, "run_times": ["melt and quench of 2 cells with the learned potential PET-MAD, 64 runs (167 atoms): 2,131 to 6,857 s each on 4 vCPUs (AMD EPYC, Intel Xeon).", "r²SCAN relaxation, 127 runs (167 atoms): 118 to 1,053 s each on 16 vCPUs (AMD EPYC, Intel Xeon).", "HSE06 single point, 4 runs (167 atoms): 379 to 1,100 s each on 16 vCPUs (AMD EPYC)."]}